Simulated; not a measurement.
{"formula": "Hf2ON2", "space_group": "P1", "property": "Bader charges", "method": {"name": "r²SCAN, with Bader's analysis of the density", "program": "our DFT code", "known_error": "In our tests on over 100 crystals, our DFT code's and VASP's mean charges of an element differed by 0.01 e in the median, and by about 0.3 e at most, in perchlorates, where our DFT code's match a calculation with all the electrons."}, "notes": ["Sites are numbered by element in the order of the structure's list, and are given only where an element's atoms differ by 0.05 e or more.", "A Bader charge is not an oxidation state: in a salt it's usually smaller, and in an alloy it also counts how the atoms share the space.", "Our own script averages the atoms' charges, and gives any maximum of the density on a bond between two like atoms of a non-metal or metalloid to those atoms.", "The values leave out spin–orbit coupling.", "The remaining notes are on the crystal's structure and ground state.", "The gap in r²SCAN is typically 20 to 30% too narrow, by our tests."], "structure": {"cell": {"a": 8.68, "b": 8.699, "c": 8.702, "alpha": 109.4, "beta": 109.34, "gamma": 109.38}, "sites": [["Hf", "1a", 0, 0, 0], ["Hf", "1a", 0.0036, 0.5007, 0.494], ["Hf", "1a", 0.0397, 0.7189, 0.2423], ["Hf", "1a", 0.2177, 0.1825, 0.4525], ["Hf", "1a", 0.2495, 0.4742, 0.2205], ["Hf", "1a", 0.2624, 0.9663, 0.7083], ["Hf", "1a", 0.294, 0.761, 0.9692], ["Hf", "1a", 0.476, 0.2223, 0.1853], ["Hf", "1a", 0.5005, 0.9336, 0.4255], ["Hf", "1a", 0.5063, 0.4326, 0.9249], ["Hf", "1a", 0.534, 0.7139, 0.738], ["Hf", "1a", 0.7168, 0.6862, 0.4696], ["Hf", "1a", 0.7432, 0.4668, 0.7085], ["Hf", "1a", 0.7635, 0.9787, 0.2288], ["Hf", "1a", 0.7805, 0.2615, 0.961], ["Hf", "1a", 0.9569, 0.2112, 0.6705], ["O", "1a", 0.0237, 0.2269, 0.9377], ["O", "1a", 0.0252, 0.5035, 0.7599], ["O", "1a", 0.2002, 0.9518, 0.9351], ["O", "1a", 0.2138, 0.2047, 0.7316], ["O", "1a", 0.4893, 0.4854, 0.1729], ["O", "1a", 0.5147, 0.6969, 0.9882], ["O", "1a", 0.741, 0.0038, 0.9723], ["O", "1a", 0.982, 0.7464, 0.477], ["N", "1a", 0.0125, 0.4565, 0.2463], ["N", "1a", 0.2355, 0.6893, 0.1577], ["N", "1a", 0.2657, 0.2399, 0.2521], ["N", "1a", 0.2856, 0.7319, 0.7046], ["N", "1a", 0.296, 0.9809, 0.4868], ["N", "1a", 0.4753, 0.4363, 0.6694], ["N", "1a", 0.4766, 0.7018, 0.481], ["N", "1a", 0.5204, 0.1942, 0.9482], ["N", "1a", 0.5222, 0.0109, 0.2169], ["N", "1a", 0.7103, 0.1982, 0.6795], ["N", "1a", 0.7208, 0.4272, 0.4374], ["N", "1a", 0.7683, 0.9333, 0.4506], ["N", "1a", 0.7819, 0.5153, 0.9843], ["N", "1a", 0.8014, 0.7451, 0.7474], ["N", "1a", 0.9744, 0.921, 0.1943], ["N", "1a", 0.9922, 0.2426, 0.4457]], "relaxed_in": "r²SCAN", "starting_structure": "a calculated one from the Materials Project"}, "values": {"mean_charges_e": {"Hf": 2.51, "O": -1.42, "N": -1.8}, "charges_of_unlike_sites_e": {"Hf1": 2.54, "Hf2": 2.51, "Hf3": 2.49, "Hf4": 2.47, "Hf5": 2.52, "Hf6": 2.55, "Hf7": 2.56, "Hf8": 2.49, "Hf9": 2.46, "Hf10": 2.54, "Hf11": 2.51, "Hf12": 2.51, "Hf13": 2.5, "Hf14": 2.5, "Hf15": 2.49, "Hf16": 2.54}, "mean_basin_volumes_Å3": {"Hf": 10.7, "O": 13.2, "N": 14.4}}, "ground_state": {"method": "r²SCAN", "program": "our DFT code", "energy_above_hull_meV_per_atom": 0, "magnetic_order": "none"}, "run_times": {"this_property": ["Our DFT code, r²SCAN single point with Bader charges (40 atoms, 96 k-points): 1.8 min on 16 vCPUs (AMD EPYC)."]}}